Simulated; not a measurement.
{"formula": "Sr2FeSnO6", "space_group": "P4/mmm", "property": "Bader charges", "method": {"name": "r²SCAN+U (U = 2.5 eV on Fe), with Bader's analysis of the density", "program": "our DFT code", "known_error": "In our tests on over 100 crystals, our DFT code's and VASP's mean charges of an element differed by 0.01 e in the median, and by about 0.3 e at most, in perchlorates, where our DFT code's match a calculation with all the electrons."}, "notes": ["Sites are numbered by element in the order of the structure's list, and are given only where an element's atoms differ by 0.05 e or more.", "A Bader charge is not an oxidation state: in a salt it's usually smaller, and in an alloy it also counts how the atoms share the space.", "Our own script averages the atoms' charges, and gives any maximum of the density on a bond between two like atoms of a non-metal or metalloid to those atoms.", "Electrons between the atoms, as in an electride, count as an atom's unless the density has a maximum there.", "The values leave out spin–orbit coupling.", "The remaining notes are on the crystal's structure and ground state.", "r²SCAN+U can choose the wrong magnetic order, or give one to a crystal that really has none."], "caution": "The crystal's structure or ground state is in some doubt; see the notes after the results.", "values": {"mean_charges_e": {"Sr": 1.64, "Fe": 1.97, "Sn": 2.64, "O": -1.31}, "charges_of_unlike_sites_e": {"O1": -1.4, "O2": -1.24, "O3": -1.3}, "mean_basin_volumes_Å3": {"Sr": 16.0, "Fe": 6.8, "Sn": 8.9, "O": 12.8}}, "structure": {"cell": {"a": 3.98, "c": 7.866}, "sites": [["Sr", "2g", 0, 0, 0.2345], ["Fe", "1c", 0.5, 0.5, 0], ["Sn", "1d", 0.5, 0.5, 0.5], ["O", "2e", 0, 0.5, 0.5], ["O", "2f", 0, 0.5, 0], ["O", "2h", 0.5, 0.5, 0.2382]], "relaxed_in": "r²SCAN+U (U = 2.5 eV on Fe)", "starting_structure": "a calculated one from the Materials Project"}, "ground_state": {"method": "r²SCAN+U", "program": "our DFT code", "energy_above_hull_meV_per_atom": 42, "magnetic_order": "ferromagnetic", "kind_of_order_is_decided_in_this_method": false}, "notes_on_the_results": {"notes": ["The remaining notes are on the crystal's structure and ground state.", "The magnetic order is undecided, since the lowest states are too close to rank with confidence.", "The Fe ions lie on a symmetry axis and, by a rough count from the net moment, may have their d level partly filled, and no run started from a Jahn–Teller distortion that alternates from ion to ion. So r²SCAN+U could have missed a gap that needs such a distortion, or an order of the orbitals or charges.", "The crystal comes out as a metal with its U, which suits insulators: a U favours moments, and an order of charges or orbitals that would open a gap can be missed."]}, "run_times": {"this_property": ["Our DFT code, r²SCAN+U single point with Bader charges (10 atoms, 1,024 k-points, spin-polarised): 26 s on 16 vCPUs (Intel Xeon)."]}}